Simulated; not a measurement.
{"material": "Hf0.5Zr0.5O2 with Se on 1.56% of the anion sites, stress-free", "series": ["Fluorite oxides with 1 Se on anion sites, in a cell of 32 formula units, stress-free: the host changes", "Hf0.5Zr0.5O2 with n Se on anion sites, in a cell of 32 formula units, stress-free: the number n changes"], "method": "Plane-wave PAW DFT in our DFT code, with static nuclei, in a neutral periodic cell of 32 formula units, Hf16Zr16O63Se. Structures were searched with the learned potential PET-MAD, which also proposed the steps, and relaxed on r²SCAN+rVV10's forces at the k-point (¼, ¼, ¼). Values in r²SCAN, PBEsol and LDA are each relaxed again in that functional, on its own lattice, and HSE06's are single points on the r²SCAN+rVV10 structures. Energies, gaps and charges are taken on four k-points that include Γ, after a search for lower electronic states, which also tries spin in the main method, and in the others if the gap is narrow. A gap is between the last filled and the first empty level there, a defect's included. The smooth cutoff is centred at 570 eV, or 510 eV in HSE06. The cell's edges are free and its angles held. The polar phase's long axis is a, its polar and spacer layers alternate along b, and its polar axis is c. Space groups are those of the pure oxides. The starting state was tested for a plateau by relaxing its atoms further, towards 0.001 eV/Å, and then its cell if they moved, and any fall of over 0.5 meV per formula unit was kept. The reversed states and any minimum on a route weren't tested so. The cations are in one fixed quasi-random arrangement. Coordinations are Hoppe's effective ones, with their weighted bond lengths. The dopants' and vacancies' sites aren't searched again in the reversed state, so it can differ in energy. Uniform reversal is a climbing elastic band on which the rows of anions along c are held in step, as is the ions' net shift along a and b. The atoms are otherwise free. A barrier is its top over the starting state. That top wasn't tested for a second unstable direction, so a lower way may lie beside it. The polarisation is half the charge that a reversal moves along c, by Berry phases. Those phases, and the images' and the reversed state's energies, are at (¼, ¼, ¼). The steepest slope is the field along c at which the band's own path would run downhill throughout. Nothing is relaxed in a field, so it only estimates the intrinsic coercive field. Real films switch by nuclei and moving walls, at lower fields. The free path holds no atoms, and its barrier depends on the cell's size. It was searched with PET-MAD, on which its way between the saddles rests. The other methods have only the saddle that is highest in the main one.", "known_errors": ["The checks against measurements give mean differences, for r²SCAN+rVV10 unless another method is named. Our marks were set beforehand. A value's is in brackets, and changes between compositions or stresses have to be within 50% of their size, with 80% going the right way.", "The polarisation by the tetragonal route, against spontaneous ones inferred from Y-doped HfO2 films: 12% off on 3 values (mark 20%). This met our marks.", "That polarisation, against √3 times the remanent one of (111) HfO2 films with Ce, Y or Zr: 2.1 times as large on 5 values (mark 20%); the changes are 46% off; 2 of 2 go the right way. This missed our marks. A remanent value counts only the part of a film that is polar and switches.", "The steepest slope of a uniform reversal's energy against its polarisation, on the route where it's least, against the coercive fields along c of (111) HfO2 films with Ce, Y or Zr: 7.7 times as large on 5 values (mark 50%). This missed our marks. Films switch by nuclei and moving walls.", "Barriers have no measured values. Other dopants weren't checked, nor the effects of vacancies or strain.", "VASP's r²SCAN+rVV10 differs by 4% on 22 barriers (of 74 meV per formula unit on average).", "In undoped crystals, on 24 barriers (of 106 meV per formula unit on average), the differences from the RPA are 5% for r²SCAN+rVV10, 7% for r²SCAN, 5% for PBEsol, 9% for LDA and 12% for HSE06.", "The free path is searched twice, the second time harder, and the lower sound one is kept. ", "Our DFT code warns that the Berry phases' mesh is coarse, but 2×2×4 k-points changed 15 polarisations by 0.3% at most.", "Another quasi-random arrangement of the dopants changed 48 uniform barriers by 11% on average, and 37 meV per formula unit at most."], "starting_state": {"r²SCAN+rVV10": {"a_b_c_A": [5.263, 5.07, 5.089], "volume_per_cation_site_A3": 33.95, "by_element": {"Hf": {"coordination": 6.7, "bond_A": 2.137, "bader_charge_e": 2.72}, "Zr": {"coordination": 6.6, "bond_A": 2.149, "bader_charge_e": 2.68}, "O": {"coordination": 3.4, "bond_A": 2.141, "bader_charge_e": -1.35}, "Se": {"coordination": 3.7, "bond_A": 2.574, "bader_charge_e": -1.03}}, "mean_anion_shifts_from_fluorite_A": {"tetragonal_along_a": 0.34, "polar_along_c": 0.285, "antipolar_along_c": 0.296}}, "gap_eV": {"r²SCAN+rVV10": 3.47, "HSE06": 4.33}}, "uniform_reversal": {"by the tetragonal structure": {"motion": "The threefold oxygens go back through their fluorite sites, and the same layers end polar.", "barrier_meV_per_formula_unit": {"r²SCAN+rVV10": 71.7, "r²SCAN": 70.7, "PBEsol": 81.7, "LDA": 72.7, "HSE06": 65.9}, "polarisation_uC_per_cm2": {"r²SCAN+rVV10": 54.5, "r²SCAN": 52.4, "PBEsol": 54.9, "LDA": 57.2}, "steepest_slope_as_a_field_there_and_back_MV_per_cm": {"r²SCAN+rVV10": [15.4, 13.6], "r²SCAN": [15.2, 12.1], "PBEsol": [14.7, 13.2], "LDA": [17.7, 16.0]}, "reversed_state's_energy_meV_per_formula_unit": {"r²SCAN+rVV10": 4.2, "r²SCAN": 5.1, "PBEsol": 4.1, "LDA": 3.7}, "r²SCAN+rVV10": {"tetragonal_minimum": "a distorted one, in which only 44% of the Hf and Zr that could have eight bonds keep them", "anions'_mean_travel_against_the_cations_A": 0.59, "effective_charge_of_an_anion_over_that_travel_e": -1.96, "images": {"charge_switched_uC_per_cm2": [0.0, 6.9, 14.5, 25.1, 38.4, 45.6, 53.4, 57.9, 61.9, 75.8, 89.6, 99.7, 109.0], "energy_meV_per_formula_unit": [0.0, 14.3, 36.3, 52.9, 62.4, 60.5, 58.2, 67.9, 71.5, 69.5, 46.0, 17.7, 4.2], "largest_force_left_eV_per_A": 0.07}}, "top": {"r²SCAN+rVV10": {"a_b_c_A": [5.256, 5.103, 5.098], "volume_per_cation_site_A3": 34.18, "by_element": {"Hf": {"coordination": 6.1, "bond_A": 2.124, "bader_charge_e": 2.72}, "Zr": {"coordination": 6.2, "bond_A": 2.138, "bader_charge_e": 2.68}, "O": {"coordination": 3.1, "bond_A": 2.13, "bader_charge_e": -1.35}, "Se": {"coordination": 3.8, "bond_A": 2.541, "bader_charge_e": -1.04}}, "mean_anion_shifts_from_fluorite_A": {"tetragonal_along_a": 0.307, "polar_along_c": -0.051, "antipolar_along_c": -0.022}}, "gap_eV": {"r²SCAN+rVV10": 3.52, "HSE06": 4.4}}}, "with the layers changing roles": {"motion": "The spacer layers turn polar as the polar ones turn into spacers. Halfway is the Pbcn structure, or the tetragonal one where the antipolar shift vanishes.", "barrier_meV_per_formula_unit": {"r²SCAN+rVV10": 83.4, "r²SCAN": 59.3, "PBEsol": 84.8, "HSE06": 52.6}, "HSE06_along_the_band": {"about": "The r²SCAN+rVV10 top is image 5, where the start is 0. HSE06 was run on each inner image whose r²SCAN+rVV10 energy over the start is positive and exceeds 80% of HSE06's at that top, and its highest counts as its top. Its own path wasn't relaxed.", "energy_by_image_meV_per_formula_unit": {"2": 30.5, "3": 47.2, "4": 52.6, "5": 46.1, "6": 22.9, "7": 17.8, "8": 31.4, "9": 38.9, "10": 35.2, "11": 25.4}}, "another_way": "In r²SCAN+rVV10 this band keeps an antipolar shift halfway, as the Pbcn structure does. A second band to the same state, begun by the tetragonal structure, has a barrier of 69.5 meV per formula unit. So this route's other values aren't for the lowest way to that state. It's also under the other routes' barriers to reversal.", "polarisation_uC_per_cm2": {"r²SCAN+rVV10": 50.4, "r²SCAN": 48.3, "PBEsol": 51.1, "LDA": 53.4}, "steepest_slope_as_a_field_there_and_back_MV_per_cm": {"r²SCAN+rVV10": [15.1, 9.9], "r²SCAN": [14.3, 9.5], "PBEsol": [15.3, 10.2]}, "reversed_state's_energy_meV_per_formula_unit": {"r²SCAN+rVV10": 28.5, "r²SCAN": 24.9, "PBEsol": 26.5, "LDA": 29.7}, "no_field": "In LDA the band takes another way, or is too irregular for one.", "antipolar_shift_near_halfway_A": {"r²SCAN+rVV10": 0.34, "r²SCAN": 0.34, "PBEsol": 0.32, "LDA": 0.06}, "r²SCAN+rVV10": {"anions'_mean_travel_against_the_cations_A": 0.545, "effective_charge_of_an_anion_over_that_travel_e": -1.96, "images": {"charge_switched_uC_per_cm2": [0.0, 6.6, 15.5, 28.6, 40.9, 47.5, 53.8, 59.4, 63.5, 70.7, 80.0, 90.8, 100.8], "energy_meV_per_formula_unit": [0.0, 12.3, 39.5, 64.0, 80.4, 83.7, 77.6, 76.0, 78.3, 74.5, 58.3, 37.7, 28.5], "largest_force_left_eV_per_A": 0.05}}, "top": {"r²SCAN+rVV10": {"a_b_c_A": [5.505, 5.062, 5.147], "volume_per_cation_site_A3": 35.85, "by_element": {"Hf": {"coordination": 5.7, "bond_A": 2.087, "bader_charge_e": 2.72}, "Zr": {"coordination": 5.6, "bond_A": 2.107, "bader_charge_e": 2.69}, "O": {"coordination": 2.9, "bond_A": 2.096, "bader_charge_e": -1.36}, "Se": {"coordination": 3.8, "bond_A": 2.572, "bader_charge_e": -1.07}}, "mean_anion_shifts_from_fluorite_A": {"tetragonal_along_a": 0.456, "polar_along_c": 0.034, "antipolar_along_c": 0.277}}, "gap_eV": {"r²SCAN+rVV10": 3.89, "HSE06": 4.78}}}, "across the cation planes": {"motion": "The threefold oxygens go on through a plane of cations, by the Pbcm structure. That moves charge the opposite way to the other two routes.", "barrier_meV_per_formula_unit": {"r²SCAN+rVV10": 127.5, "r²SCAN": 139.3, "PBEsol": 131.0, "LDA": 127.9, "HSE06": 157.1}, "polarisation_uC_per_cm2": {"r²SCAN+rVV10": 65.6, "r²SCAN": 67.0, "PBEsol": 65.5, "LDA": 65.2}, "steepest_slope_as_a_field_there_and_back_MV_per_cm": {"r²SCAN+rVV10": [13.3, 13.9], "r²SCAN": [14.1, 14.7], "PBEsol": [14.0, 14.6], "LDA": [14.3, 15.0]}, "reversed_state's_energy_meV_per_formula_unit": {"r²SCAN+rVV10": 0.8, "r²SCAN": 1.6, "PBEsol": 1.2, "LDA": 0.5}, "r²SCAN+rVV10": {"anions'_mean_travel_against_the_cations_A": 0.682, "effective_charge_of_an_anion_over_that_travel_e": -2.04, "images": {"charge_switched_uC_per_cm2": [0.0, 5.1, 16.1, 31.2, 48.5, 67.7, 82.2, 97.3, 111.7, 122.9, 131.3], "energy_meV_per_formula_unit": [0.0, 7.3, 24.1, 64.2, 107.2, 127.3, 115.0, 80.3, 38.2, 9.8, 0.8], "largest_force_left_eV_per_A": 0.05}}, "top": {"r²SCAN+rVV10": {"a_b_c_A": [5.299, 5.017, 4.995], "volume_per_cation_site_A3": 33.2, "by_element": {"Hf": {"coordination": 6.1, "bond_A": 2.117, "bader_charge_e": 2.71}, "Zr": {"coordination": 6.1, "bond_A": 2.134, "bader_charge_e": 2.66}, "O": {"coordination": 3.1, "bond_A": 2.113, "bader_charge_e": -1.35}, "Se": {"coordination": 4.0, "bond_A": 2.602, "bader_charge_e": -1.07}}, "mean_anion_shifts_from_fluorite_A": {"tetragonal_along_a": 0.37, "polar_along_c": 0.626, "antipolar_along_c": 0.627}}, "gap_eV": {"r²SCAN+rVV10": 3.51, "HSE06": 4.37}}}}, "easiest_uniform_route": {"r²SCAN+rVV10": "with the layers changing roles", "r²SCAN": "with the layers changing roles", "note": "r²SCAN+rVV10 counts the second band with the layers changing roles. The other methods have only the first bands."}, "lowest_free_path_found": {"search": "PET-MAD relaxed 14 paths, towards 3 reversed states. The one that was kept, by its r²SCAN+rVV10 top, began as the route across the cation planes, taken by single rows of oxygen. It has 5 high summits in PET-MAD, of which r²SCAN+rVV10 refined 1. No path began from the second, lower band with the layers changing roles, which might have led to a lower one.", "barrier_meV_per_formula_unit": {"r²SCAN+rVV10": 47.1, "r²SCAN": 47.0, "PBEsol": 43.4, "LDA": 46.4, "HSE06": 49.9}, "PET-MAD": {"deepest_well_on_the_way_under_both_polar_states_meV_per_formula_unit": 16}, "r²SCAN+rVV10": {"barrier_eV_per_cell": 1.51, "barrier_over_the_lowest_uniform_one": 0.68, "rows_of_oxygen_at_the_top": {"under a fifth of the way": 4, "on their way": 4, "over four fifths of the way": 0}}, "top": {"r²SCAN+rVV10": {"a_b_c_A": [5.261, 5.055, 5.11], "volume_per_cation_site_A3": 33.97, "by_element": {"Hf": {"coordination": 6.5, "bond_A": 2.13, "bader_charge_e": 2.72}, "Zr": {"coordination": 6.5, "bond_A": 2.145, "bader_charge_e": 2.67}, "O": {"coordination": 3.3, "bond_A": 2.134, "bader_charge_e": -1.35}, "Se": {"coordination": 3.9, "bond_A": 2.61, "bader_charge_e": -1.05}}, "mean_anion_shifts_from_fluorite_A": {"tetragonal_along_a": 0.327, "polar_along_c": 0.425, "antipolar_along_c": 0.436}}, "gap_eV": {"r²SCAN+rVV10": 3.44, "HSE06": 4.31}}}, "changes": {"from": "Hf0.5Zr0.5O2, stress-free", "the barrier to uniform reversal by the tetragonal structure, in meV per formula unit": {"r²SCAN+rVV10": 9.5, "r²SCAN": 9.6, "PBEsol": 22.5, "LDA": 15.8, "HSE06": 6.5, "methods_agree_on_the_sign": "yes"}, "the barrier to uniform reversal with the layers changing roles, in meV per formula unit": {"r²SCAN+rVV10": -14.9, "r²SCAN": -10.8, "PBEsol": -12.5, "HSE06": -1.7, "methods_agree_on_the_sign": "too close to tell among these, but there is no value in LDA"}, "the barrier to uniform reversal across the cation planes, in meV per formula unit": {"r²SCAN+rVV10": -20.7, "r²SCAN": -22.5, "PBEsol": -21.4, "LDA": -20.4, "HSE06": -24.4, "methods_agree_on_the_sign": "yes"}, "the barrier on the lowest free path found, in meV per formula unit": {"r²SCAN+rVV10": -9.7, "r²SCAN": -14.4, "PBEsol": -12.9, "LDA": -9.5, "methods_agree_on_the_sign": "yes"}, "the polarisation that reverses by the tetragonal structure, in μC/cm²": {"r²SCAN+rVV10": 0.7, "r²SCAN": 0.4, "PBEsol": 0.4, "LDA": 0.5, "methods_agree_on_the_sign": "yes"}, "the polarisation that reverses across the cation planes, in μC/cm²": {"r²SCAN+rVV10": -1.7, "r²SCAN": -1.5, "PBEsol": -1.5, "LDA": -1.5, "methods_agree_on_the_sign": "yes"}}, "r²SCAN+rVV10_structure_at_the_top_by_the_tetragonal_structure": {"cell_A": [[10.511, 0.0, 0.0], [0.0, 10.206, 0.0], [0.0, 0.0, 10.196]], "fractional_positions": {"Hf": "0.9960 0.9924 0.0125; 0.9939 0.9933 0.5146; 0.9985 0.2393 0.7618; 0.0044 0.4921 0.5176; 0.9985 0.7462 0.2641; 0.2456 0.2568 0.5314; 0.2409 0.7633 0.5320; 0.5047 0.2606 0.2791; 0.5012 0.2630 0.7746; 0.5013 0.5158 0.0322; 0.4916 0.5065 0.5322; 0.4818 0.7465 0.3107; 0.7472 0.9947 0.7561; 0.7498 0.2406 0.0126; 0.7459 0.2461 0.5160; 0.7720 0.7345 0.0029", "Zr": "0.9913 0.2456 0.2639; 0.0017 0.4906 0.0065; 0.0040 0.7351 0.7616; 0.2373 0.0135 0.2820; 0.2511 0.0105 0.7806; 0.2405 0.2652 0.0360; 0.2471 0.5088 0.2767; 0.2620 0.5152 0.7847; 0.2504 0.7663 0.0339; 0.4763 0.0423 0.0229; 0.4926 0.0120 0.5282; 0.5047 0.7609 0.7828; 0.7532 0.9954 0.2615; 0.7540 0.4929 0.2622; 0.7456 0.4946 0.7587; 0.7468 0.7463 0.5110", "O": "0.1408 0.1348 0.1513; 0.0893 0.1291 0.3991; 0.1488 0.1240 0.6476; 0.0934 0.1285 0.8969; 0.0957 0.3822 0.1496; 0.1555 0.3805 0.4026; 0.0949 0.3680 0.6444; 0.1571 0.3846 0.8987; 0.1567 0.6399 0.1554; 0.0914 0.6275 0.3974; 0.1536 0.6222 0.6476; 0.1072 0.6282 0.8972; 0.0927 0.8821 0.1489; 0.1425 0.8794 0.4008; 0.0920 0.8712 0.6432; 0.1565 0.8849 0.9035; 0.3858 0.1535 0.1571; 0.3416 0.1318 0.4073; 0.3986 0.1347 0.6555; 0.3426 0.1486 0.9023; 0.3424 0.3992 0.1400; 0.4047 0.3848 0.3959; 0.3471 0.3848 0.6477; 0.4127 0.3967 0.8915; 0.4043 0.6359 0.1617; 0.3412 0.6319 0.4102; 0.4028 0.6332 0.6549; 0.3562 0.6456 0.9069; 0.3340 0.9034 0.1489; 0.3860 0.8819 0.4107; 0.3391 0.8822 0.6542; 0.4071 0.9009 0.8928; 0.6437 0.1266 0.1417; 0.5924 0.1237 0.3946; 0.6485 0.1256 0.6404; 0.5941 0.1209 0.8877; 0.5902 0.3679 0.1350; 0.6573 0.3647 0.3826; 0.5956 0.3735 0.6356; 0.6613 0.3576 0.8775; 0.6724 0.5956 0.1176; 0.5938 0.6137 0.3931; 0.6507 0.6215 0.6351; 0.6014 0.6109 0.8833; 0.6429 0.8703 0.3930; 0.5896 0.8793 0.6410; 0.6766 0.8462 0.8623; 0.8947 0.1190 0.1389; 0.8428 0.1313 0.3868; 0.8972 0.1222 0.6387; 0.8432 0.1084 0.8912; 0.8474 0.3664 0.1359; 0.9057 0.3845 0.3840; 0.8474 0.3727 0.6334; 0.9069 0.3582 0.8912; 0.9129 0.6241 0.1305; 0.8419 0.6364 0.3751; 0.9013 0.6242 0.6307; 0.8615 0.6058 0.8794; 0.8527 0.8726 0.1276; 0.8981 0.8844 0.3762; 0.8444 0.8793 0.6242; 0.9135 0.8614 0.8845", "Se": "0.5884 0.8489 0.1189"}}, "notes_on_the_results": {"doubts": ["In LDA the band with the layers changing roles settled on another way than in r²SCAN+rVV10, so its top (69.9 meV per formula unit) isn't counted as this route's barrier."]}, "run_times": ["tighter r²SCAN+rVV10 relaxations of the phases in our DFT code, 5 runs (96 atoms): 64 to 109 s each on 8 vCPUs (AMD EPYC 9755).", "one route's r²SCAN+rVV10 relaxations and elastic bands in our DFT code, with starts and steps from PET-MAD, 5 runs (96 atoms): 654 to 1,203 s each on 8 vCPUs (AMD EPYC 9755).", "a search for paths with PET-MAD, and its r²SCAN+rVV10 saddles in our DFT code, 2 runs (96 atoms): 1,117 to 2,266 s each on 16 vCPUs (AMD EPYC 9755, Intel Xeon 6975P-C).", "r²SCAN+rVV10 single points in our DFT code, with a search for lower electronic states and Bader charges (96 atoms): 1,929 s on 8 vCPUs (AMD EPYC 9755).", "the phases, bands and saddle relaxed again in r²SCAN, in our DFT code, with steps from PET-MAD (96 atoms): 2,887 s on 8 vCPUs (AMD EPYC 9755).", "tighter r²SCAN relaxations of the phases in our DFT code (96 atoms): 258 s on 8 vCPUs (AMD EPYC 9755).", "r²SCAN single points in our DFT code, with a search for lower electronic states (96 atoms): 795 s on 8 vCPUs (AMD EPYC 9755).", "the phases, bands and saddle relaxed again in PBEsol, in our DFT code, with steps from PET-MAD (96 atoms): 2,498 s on 8 vCPUs (AMD EPYC 9755).", "tighter PBEsol relaxations of the phases in our DFT code (96 atoms): 274 s on 8 vCPUs (AMD EPYC 9755).", "PBEsol single points in our DFT code, with a search for lower electronic states (96 atoms): 255 s on 8 vCPUs (AMD EPYC 9755).", "the phases, bands and saddle relaxed again in LDA, in our DFT code, with steps from PET-MAD (96 atoms): 2,740 s on 8 vCPUs (AMD EPYC 9755).", "tighter LDA relaxations of the phases in our DFT code (96 atoms): 202 s on 8 vCPUs (AMD EPYC 9755).", "LDA single points in our DFT code, with a search for lower electronic states (96 atoms): 180 s on 8 vCPUs (AMD EPYC 9755).", "HSE06 single points in our DFT code, with a search for lower electronic states, 2 runs (96 atoms): 77 to 89 s each on one H100.", "r²SCAN+rVV10 single points in our DFT code, with a search for lower electronic states and Berry phases (96 atoms): 2,382 s on 8 vCPUs (AMD EPYC 9755).", "r²SCAN single points in our DFT code, with a search for lower electronic states and Berry phases (96 atoms): 2,182 s on 8 vCPUs (AMD EPYC 9755).", "PBEsol single points in our DFT code, with a search for lower electronic states and Berry phases (96 atoms): 575 s on 8 vCPUs (AMD EPYC 9755).", "LDA single points in our DFT code, with a search for lower electronic states and Berry phases (96 atoms): 501 s on 8 vCPUs (AMD EPYC 9755).", "r²SCAN+rVV10 single points in our DFT code, with a search for lower electronic states (96 atoms): 196 s on 8 vCPUs (AMD EPYC 9755)."]}